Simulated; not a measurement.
{"material": "Ag(111) on Li₃PO₄(110) (lithiophosphate structure)", "family": "metal films on oxides and halides", "design": {"metal": "Ag(111)", "substrate": "Li3PO4(110)"}, "interface": "Ag(111) on Li₃PO₄(110) (lithiophosphate structure)", "metal_structure": "fcc", "model": "A clean film on a clean face, at 0 K. It is strained to a common cell with at least six of its atoms to a layer, and never to a smaller one or a multiple of that, even where the two lattices match, so it usually meets the face at many different sites. The work of adhesion is the work to part them, or twice the metal's surface energy if that is less. The contact angle follows from it by the Young–Dupré equation.", "method": "r²SCAN+rVV10 with PAW at 450 eV, in the DFT code. The learned potential PET-MAD searched for the face's reconstruction and the film's placing, and DFT relaxed the lowest that it found, with the ceramic's lower half held and the film's outer layers rigid. There is no dipole correction. Each material's crystal and surface energy, and an insulator's band edges, were calculated once beforehand, and aren't among this design's timed runs.", "check_against_measurements": {"summary": "The work of adhesion was compared with published wetting, mostly read at second hand (Harding 1970, Ogino 1973, Li 1992, Gladkikh 2015, and others). Nearly all is of liquid drops, whose works were divided by 0.78, the median ratio of the liquids' measured tensions to the calculated surface energies. On 46 pairs, changes were 0.73 J/m² off, against 0.84 for predicting none, but changes of substrate alone were no better than predicting none, and Fe, Co and Ni on silica came out about 1 J/m² too low. So the least change is supported only for a change of metal. A single contact angle, fitted to all pairs, does better, at 0.60. Pairs that reacted in the laboratory were left out, though some are allowed here, such as Ti on MgO. The angle was not scored, and the height and the barrier are unchecked. Three pairs that were found later, on Y₂O₃ and BaTiO₃, were missed by 0.4 to 0.6 J/m², and leave those figures nearly as they are. Only 16 of the listed crystals were compared, so the rest are unchecked, as are films of Sb, Bi and compounds.", "properties": {"work of adhesion": {"bar": "missed, with an error in a change of 0.73 J/m² where at most 0.45 was allowed, and 73% of signs right where 80% were needed", "least_change_taken_as_resolved": "0.8 J/m²"}}, "failed": {"a work of adhesion's change between two substrates": "an error in a change of 0.68 J/m², against a bar of 0.45 and 0.60 for predicting no change"}}, "work_of_adhesion_J_per_m2": 0.4, "work_to_part_J_per_m2": 0.4, "work_to_part_before_sides_relax_J_per_m2": 0.42, "work_to_part_by_PET_MAD_J_per_m2": 0.17, "given_back_as_sides_relax_J_per_m2": {"film": 0.01, "ceramic": 0.01}, "contact_angle_degrees": 133, "metal_surface_energy_J_per_m2": 1.24, "ceramic_surface_energy_mean_of_both_faces_J_per_m2": 0.68, "first_layer_above_highest_ceramic_atom_angstrom": 2.52, "first_layer_to_nearest_ceramic_atom": {"Ag–Li": {"least_angstrom": 2.8, "mean_angstrom": 3.24, "film_atoms": 16, "film_atoms_near_the_least": 8, "near_means_within_angstrom": 0.35}, "Ag–O": {"least_angstrom": 2.54, "mean_angstrom": 3.32, "film_atoms": 16, "film_atoms_near_the_least": 3, "near_means_within_angstrom": 0.35}, "Ag–P": {"least_angstrom": 3.64, "mean_angstrom": 4.29, "film_atoms": 16, "film_atoms_near_the_least": 3, "near_means_within_angstrom": 0.35}}, "in_the_top_angstrom_of_a_cell_of_the_bare_face": "3 Li and 3 O", "area_angstrom2": 115.2, "film_principal_strains": [0.0382, -0.0355], "angle_as_laid_between_film_shortest_in_plane_bond_and_face_shortest_repeat_degrees": 31.9, "k_mesh": [5, 1, 1], "electron_barrier_with_HSE06_edges_eV": 4.82, "ceramic_HSE06_gap_on_its_mesh_eV": 8.09, "barrier_range_over_the_middle_atoms_eV": 0.16, "barrier_definition": "The bulk's HSE06 conduction edge, lined up on the electrostatic potential at the slab's middle atoms, less the slab's r²SCAN+rVV10 Fermi level. The range is the span of those atoms' line-ups. That span is between single sites of a thin, relaxed slab, and isn't the mean's error. In 173 test designs the innermost atoms alone moved the mean by at most about 0.25 eV.", "bulk_HSE06_and_r2SCAN_edges_seconds_on_16_CPUs": 37, "crystals": ["Li₃PO₄ is indexed in Pmn21, with a = 6.056 Å, b = 5.193 Å, c = 4.814 Å, as DFT relaxed it. It started from the Crystallography Open Database's entry 9012500, which PET-MAD relaxed first."], "structure_relaxed_by_PET_MAD": {"cell_angstrom": [[0.0, 4.814, 0.0], [-23.934, 0.0, 0.0], [0.0, 0.0, 31.46]], "elements": ["Li", "Li", "Li", "O", "O", "O", "Li", "Li", "Li", "O", "O", "O", "Li", "Li", "Li", "O", "O", "O", "P", "P", "P", "O", "O", "O", "O", "O", "O", "P", "P", "P", "O", "O", "O", "Li", "Li", "Li", "O", "O", "O", "Li", "Li", "Li", "O", "O", "O", "Li", "Li", "Li", "Li", "Li", "Li", "O", "O", "O", "Li", "Li", "Li", "O", "O", "O", "Li", "Li", "Li", "O", "O", "O", "P", "P", "P", "O", "O", "O", "O", "O", "O", "P", "P", "P", "O", "O", "O", "Li", "Li", "Li", "O", "O", "O", "Li", "Li", "Li", "O", "O", "O", "Li", "Li", "Li", "Li", "Li", "Li", "O", "O", "O", "Li", "Li", "Li", "O", "O", "O", "Li", "Li", "Li", "O", "O", "O", "P", "P", "P", "O", "O", "O", "O", "O", "O", "P", "P", "P", "O", "O", "O", "Li", "Li", "Li", "O", "O", "O", "Li", "Li", "Li", "O", "O", "O", "Li", "Li", "Li", "Ag", "Ag", "Ag", "Ag", "Ag", "Ag", "Ag", "Ag", "Ag", "Ag", "Ag", "Ag", "Ag", "Ag", "Ag", "Ag", "Ag", "Ag", "Ag", "Ag", "Ag", "Ag", "Ag", "Ag", "Ag", "Ag", "Ag", "Ag", "Ag", "Ag", "Ag", "Ag", "Ag", "Ag", "Ag", "Ag", "Ag", "Ag", "Ag", "Ag", "Ag", "Ag", "Ag", "Ag", "Ag", "Ag", "Ag", "Ag", "Ag", "Ag", "Ag", "Ag", "Ag", "Ag", "Ag", "Ag", "Ag", "Ag", "Ag", "Ag", "Ag", "Ag", "Ag", "Ag"], "positions_angstrom": [[-0.429, 2.362, 5.5], [-8.407, 2.362, 5.5], [-16.385, 2.362, 5.5], [-0.697, 0.496, 5.542], [-8.675, 0.496, 5.542], [-16.653, 0.496, 5.542], [-6.888, 4.764, 5.764], [-14.866, 4.764, 5.764], [-22.844, 4.764, 5.764], [-6.638, 2.904, 5.896], [-14.616, 2.904, 5.896], [-22.594, 2.904, 5.896], [-3.347, 2.373, 6.387], [-11.325, 2.373, 6.387], [-19.303, 2.373, 6.387], [-3.081, 0.528, 6.429], [-11.059, 0.528, 6.429], [-19.037, 0.528, 6.429], [-1.663, 4.804, 6.629], [-9.641, 4.804, 6.629], [-17.619, 4.804, 6.629], [-1.699, 3.248, 6.589], [-9.677, 3.248, 6.589], [-17.655, 3.248, 6.589], [-6.134, 0.833, 7.226], [-14.112, 0.833, 7.226], [-22.09, 0.833, 7.226], [-6.155, 2.376, 7.259], [-14.133, 2.376, 7.259], [-22.111, 2.376, 7.259], [-4.726, 2.889, 7.559], [-12.704, 2.889, 7.559], [-20.682, 2.889, 7.559], [-4.468, 0.008, 7.633], [-12.446, 0.008, 7.633], [-20.424, 0.008, 7.633], [-1.143, 0.432, 8.03], [-9.121, 0.432, 8.03], [-17.099, 0.432, 8.03], [-1.027, 2.416, 8.252], [-9.005, 2.416, 8.252], [-16.983, 2.416, 8.252], [-7.118, 2.849, 8.376], [-15.096, 2.849, 8.376], [-23.074, 2.849, 8.376], [-7.283, 0.006, 8.583], [-15.261, 0.006, 8.583], [-23.239, 0.006, 8.583], [-3.927, 2.405, 9.32], [-11.905, 2.405, 9.32], [-19.883, 2.405, 9.32], [-4.097, 0.448, 9.508], [-12.075, 0.448, 9.508], [-20.053, 0.448, 9.508], [-2.206, 4.809, 9.596], [-10.184, 4.809, 9.596], [-18.162, 4.809, 9.596], [-2.061, 2.87, 9.834], [-10.039, 2.87, 9.834], [-18.017, 2.87, 9.834], [-6.733, 2.399, 10.225], [-14.711, 2.399, 10.225], [-22.689, 2.399, 10.225], [-6.485, 0.468, 10.342], [-14.463, 0.468, 10.342], [-22.441, 0.468, 10.342], [-5.052, 4.768, 10.616], [-13.03, 4.768, 10.616], [-21.008, 4.768, 10.616], [-5.071, 3.226, 10.638], [-13.049, 3.226, 10.638], [-21.027, 3.226, 10.638], [-1.556, 0.82, 11.191], [-9.529, 0.816, 11.184], [-17.512, 0.817, 11.189], [-1.577, 2.361, 11.214], [-9.553, 2.357, 11.209], [-17.532, 2.358, 11.213], [-0.144, 2.876, 11.495], [-8.121, 2.873, 11.491], [-16.099, 2.871, 11.492], [-7.87, 4.802, 11.6], [-15.852, 4.8, 11.597], [-23.83, 4.807, 11.605], [-4.568, 0.461, 11.999], [-12.545, 0.461, 11.998], [-20.524, 0.462, 12.0], [-4.413, 2.396, 12.222], [-12.39, 2.394, 12.22], [-20.37, 2.4, 12.224], [-2.53, 2.852, 12.328], [-10.51, 2.846, 12.318], [-18.484, 2.848, 12.328], [-2.701, 4.813, 12.513], [-10.682, 4.802, 12.494], [-18.655, 4.808, 12.512], [-7.321, 2.405, 13.235], [-15.299, 2.4, 13.241], [-23.291, 2.418, 13.254], [-7.488, 0.441, 13.459], [-15.462, 0.428, 13.446], [-23.454, 0.444, 13.464], [-5.594, -0.003, 13.566], [-13.566, -0.009, 13.56], [-21.554, 0.011, 13.568], [-5.477, 2.833, 13.791], [-13.446, 2.83, 13.804], [-21.431, 2.849, 13.802], [-2.168, 2.418, 14.214], [-10.124, 2.395, 14.17], [-18.103, 2.411, 14.207], [-1.914, 0.479, 14.3], [-9.894, 0.463, 14.25], [-17.852, 0.466, 14.292], [-0.48, 4.787, 14.583], [-8.467, 4.772, 14.554], [-16.418, 4.77, 14.57], [-0.498, 3.244, 14.625], [-8.473, 3.23, 14.587], [-16.431, 3.226, 14.614], [-4.943, 0.829, 15.233], [-12.875, 0.818, 15.216], [-20.874, 0.846, 15.233], [-4.979, 2.38, 15.191], [-12.9, 2.369, 15.182], [-20.91, 2.397, 15.193], [-3.57, 2.926, 15.44], [-11.488, 2.909, 15.399], [-19.501, 2.942, 15.431], [-3.283, 4.777, 15.523], [-11.219, 4.758, 15.499], [-19.216, 4.794, 15.521], [-8.007, 0.491, 15.93], [-15.914, 0.49, 15.926], [-23.913, 0.512, 15.941], [-7.794, 2.357, 16.093], [-15.701, 2.348, 16.11], [-23.729, 2.378, 16.13], [-5.974, 2.891, 16.261], [-13.86, 2.881, 16.29], [-21.898, 2.911, 16.273], [-6.231, 4.768, 16.32], [-14.143, 4.758, 16.309], [-22.144, 4.798, 16.334], [-11.613, 5.434, 18.844], [-10.107, 3.03, 18.8], [-14.628, 5.454, 18.981], [-13.129, 3.035, 18.756], [-17.579, 5.448, 18.82], [-16.121, 3.05, 18.95], [-20.542, 5.421, 18.877], [-19.056, 3.03, 18.777], [-23.608, 5.422, 18.845], [-22.06, 3.005, 18.792], [-26.566, 5.449, 18.859], [-25.09, 3.032, 18.87], [-29.513, 5.458, 18.962], [-28.036, 3.053, 18.779], [-32.535, 5.436, 18.732], [-31.025, 3.038, 18.894], [-11.606, 2.332, 21.192], [-10.093, 4.734, 21.202], [-14.57, 2.341, 21.259], [-13.074, 4.723, 21.232], [-17.615, 2.313, 21.244], [-16.111, 4.738, 21.284], [-20.581, 2.326, 21.208], [-19.08, 4.719, 21.226], [-23.552, 2.321, 21.206], [-22.075, 4.722, 21.204], [-26.567, 2.321, 21.234], [-25.058, 4.73, 21.252], [-29.54, 2.339, 21.257], [-28.038, 4.721, 21.254], [-32.556, 2.317, 21.2], [-31.072, 4.739, 21.234], [-11.6, 4.028, 23.607], [-10.104, 1.621, 23.607], [-14.592, 4.028, 23.607], [-13.096, 1.621, 23.607], [-17.584, 4.028, 23.607], [-16.088, 1.621, 23.607], [-20.575, 4.028, 23.607], [-19.079, 1.621, 23.607], [-23.567, 4.028, 23.607], [-22.071, 1.621, 23.607], [-26.559, 4.028, 23.607], [-25.063, 1.621, 23.607], [-29.551, 4.028, 23.607], [-28.055, 1.621, 23.607], [-32.542, 4.028, 23.607], [-31.046, 1.621, 23.607], [-11.6, 5.632, 25.96], [-10.104, 3.225, 25.96], [-14.592, 5.632, 25.96], [-13.096, 3.225, 25.96], [-17.584, 5.632, 25.96], [-16.088, 3.225, 25.96], [-20.575, 5.632, 25.96], [-19.079, 3.225, 25.96], [-23.567, 5.632, 25.96], [-22.071, 3.225, 25.96], [-26.559, 5.632, 25.96], [-25.063, 3.225, 25.96], [-29.55, 5.632, 25.96], [-28.055, 3.225, 25.96], [-32.542, 5.632, 25.96], [-31.046, 3.225, 25.96]]}, "structure_relaxed_by_DFT": {"cell_angstrom": [[0.0, 4.814, 0.0], [-23.934, 0.0, 0.0], [0.0, 0.0, 31.46]], "elements": ["Li", "Li", "Li", "O", "O", "O", "Li", "Li", "Li", "O", "O", "O", "Li", "Li", "Li", "O", "O", "O", "P", "P", "P", "O", "O", "O", "O", "O", "O", "P", "P", "P", "O", "O", "O", "Li", "Li", "Li", "O", "O", "O", "Li", "Li", "Li", "O", "O", "O", "Li", "Li", "Li", "Li", "Li", "Li", "O", "O", "O", "Li", "Li", "Li", "O", "O", "O", "Li", "Li", "Li", "O", "O", "O", "P", "P", "P", "O", "O", "O", "O", "O", "O", "P", "P", "P", "O", "O", "O", "Li", "Li", "Li", "O", "O", "O", "Li", "Li", "Li", "O", "O", "O", "Li", "Li", "Li", "Li", "Li", "Li", "O", "O", "O", "Li", "Li", "Li", "O", "O", "O", "Li", "Li", "Li", "O", "O", "O", "P", "P", "P", "O", "O", "O", "O", "O", "O", "P", "P", "P", "O", "O", "O", "Li", "Li", "Li", "O", "O", "O", "Li", "Li", "Li", "O", "O", "O", "Li", "Li", "Li", "Ag", "Ag", "Ag", "Ag", "Ag", "Ag", "Ag", "Ag", "Ag", "Ag", "Ag", "Ag", "Ag", "Ag", "Ag", "Ag", "Ag", "Ag", "Ag", "Ag", "Ag", "Ag", "Ag", "Ag", "Ag", "Ag", "Ag", "Ag", "Ag", "Ag", "Ag", "Ag", "Ag", "Ag", "Ag", "Ag", "Ag", "Ag", "Ag", "Ag", "Ag", "Ag", "Ag", "Ag", "Ag", "Ag", "Ag", "Ag", "Ag", "Ag", "Ag", "Ag", "Ag", "Ag", "Ag", "Ag", "Ag", "Ag", "Ag", "Ag", "Ag", "Ag", "Ag", "Ag"], "positions_angstrom": [[-0.429, 2.362, 5.5], [-8.407, 2.362, 5.5], [-16.385, 2.362, 5.5], [-0.697, 0.496, 5.542], [-8.675, 0.496, 5.542], [-16.653, 0.496, 5.542], [-6.888, 4.764, 5.764], [-14.866, 4.764, 5.764], [-22.844, 4.764, 5.764], [-6.638, 2.904, 5.896], [-14.616, 2.904, 5.896], [-22.594, 2.904, 5.896], [-3.347, 2.373, 6.387], [-11.325, 2.373, 6.387], [-19.303, 2.373, 6.387], [-3.081, 0.528, 6.429], [-11.059, 0.528, 6.429], [-19.037, 0.528, 6.429], [-1.663, 4.804, 6.629], [-9.641, 4.804, 6.629], [-17.619, 4.804, 6.629], [-1.699, 3.248, 6.589], [-9.677, 3.248, 6.589], [-17.655, 3.248, 6.589], [-6.134, 0.833, 7.226], [-14.112, 0.833, 7.226], [-22.09, 0.833, 7.226], [-6.155, 2.376, 7.259], [-14.133, 2.376, 7.259], [-22.111, 2.376, 7.259], [-4.726, 2.889, 7.559], [-12.704, 2.889, 7.559], [-20.682, 2.889, 7.559], [-4.468, 0.008, 7.633], [-12.446, 0.008, 7.633], [-20.424, 0.008, 7.633], [-1.143, 0.432, 8.03], [-9.121, 0.432, 8.03], [-17.099, 0.432, 8.03], [-1.027, 2.416, 8.252], [-9.005, 2.416, 8.252], [-16.983, 2.416, 8.252], [-7.118, 2.849, 8.376], [-15.096, 2.849, 8.376], [-23.074, 2.849, 8.376], [-7.283, 0.006, 8.583], [-15.261, 0.006, 8.583], [-23.239, 0.006, 8.583], [-3.927, 2.405, 9.32], [-11.905, 2.405, 9.32], [-19.883, 2.405, 9.32], [-4.097, 0.448, 9.508], [-12.075, 0.448, 9.508], [-20.053, 0.448, 9.508], [-2.206, 4.809, 9.596], [-10.184, 4.809, 9.596], [-18.162, 4.809, 9.596], [-2.061, 2.87, 9.834], [-10.039, 2.87, 9.834], [-18.017, 2.87, 9.834], [-6.733, 2.399, 10.225], [-14.711, 2.399, 10.225], [-22.689, 2.399, 10.225], [-6.485, 0.468, 10.342], [-14.463, 0.468, 10.342], [-22.441, 0.468, 10.342], [-5.052, 4.768, 10.616], [-13.03, 4.768, 10.616], [-21.008, 4.768, 10.616], [-5.071, 3.226, 10.638], [-13.049, 3.226, 10.638], [-21.027, 3.226, 10.638], [-1.555, 0.818, 11.19], [-9.532, 0.815, 11.187], [-17.514, 0.816, 11.19], [-1.575, 2.361, 11.213], [-9.553, 2.358, 11.21], [-17.532, 2.359, 11.213], [-0.142, 2.876, 11.491], [-8.121, 2.873, 11.489], [-16.099, 2.873, 11.489], [-7.87, 4.803, 11.604], [-15.851, 4.803, 11.601], [-23.827, 4.807, 11.607], [-4.566, 0.464, 11.997], [-12.544, 0.464, 11.997], [-20.523, 0.465, 11.998], [-4.414, 2.4, 12.228], [-12.393, 2.4, 12.228], [-20.37, 2.404, 12.232], [-2.527, 2.853, 12.326], [-10.508, 2.849, 12.322], [-18.483, 2.851, 12.328], [-2.699, 4.814, 12.52], [-10.679, 4.807, 12.511], [-18.654, 4.812, 12.522], [-7.317, 2.404, 13.244], [-15.298, 2.404, 13.247], [-23.276, 2.415, 13.255], [-7.485, 0.438, 13.451], [-15.463, 0.434, 13.441], [-23.442, 0.446, 13.452], [-5.59, -0.0, 13.57], [-13.566, 0.003, 13.569], [-21.543, 0.016, 13.582], [-5.472, 2.842, 13.793], [-13.447, 2.844, 13.806], [-21.415, 2.856, 13.813], [-2.158, 2.418, 14.212], [-10.123, 2.404, 14.189], [-18.107, 2.417, 14.218], [-1.902, 0.482, 14.288], [-9.882, 0.47, 14.267], [-17.851, 0.474, 14.29], [-0.468, 4.79, 14.574], [-8.452, 4.775, 14.563], [-16.416, 4.779, 14.569], [-0.485, 3.245, 14.613], [-8.464, 3.231, 14.597], [-16.431, 3.233, 14.611], [-4.924, 0.833, 15.219], [-12.873, 0.833, 15.216], [-20.863, 0.854, 15.245], [-4.962, 2.387, 15.19], [-12.904, 2.387, 15.188], [-20.902, 2.407, 15.21], [-3.55, 2.933, 15.428], [-11.492, 2.929, 15.404], [-19.492, 2.951, 15.452], [-3.262, 4.786, 15.526], [-11.215, 4.782, 15.521], [-19.196, 4.805, 15.553], [-7.971, 0.497, 15.927], [-15.91, 0.503, 15.92], [-23.901, 0.517, 15.928], [-7.774, 2.361, 16.104], [-15.711, 2.363, 16.115], [-23.729, 2.385, 16.126], [-5.947, 2.893, 16.27], [-13.868, 2.895, 16.293], [-21.898, 2.92, 16.282], [-6.197, 4.77, 16.317], [-14.139, 4.776, 16.313], [-22.135, 4.807, 16.341], [-11.606, 5.465, 18.862], [-10.101, 3.06, 18.821], [-14.617, 5.488, 18.978], [-13.115, 3.068, 18.757], [-17.584, 5.486, 18.823], [-16.119, 3.086, 18.945], [-20.546, 5.459, 18.889], [-19.056, 3.068, 18.795], [-23.596, 5.46, 18.876], [-22.057, 3.043, 18.813], [-26.565, 5.483, 18.864], [-25.085, 3.067, 18.884], [-29.521, 5.491, 18.965], [-28.041, 3.086, 18.789], [-32.54, 5.47, 18.788], [-31.036, 3.073, 18.912], [-11.61, 2.355, 21.186], [-10.1, 4.755, 21.204], [-14.573, 2.369, 21.23], [-13.08, 4.747, 21.213], [-17.609, 2.338, 21.223], [-16.11, 4.764, 21.251], [-20.577, 2.352, 21.201], [-19.078, 4.743, 21.211], [-23.556, 2.35, 21.203], [-22.072, 4.748, 21.2], [-26.569, 2.346, 21.213], [-25.064, 4.756, 21.232], [-29.538, 2.366, 21.234], [-28.04, 4.745, 21.228], [-32.557, 2.344, 21.205], [-31.067, 4.766, 21.224], [-11.602, 3.996, 23.533], [-10.106, 1.589, 23.533], [-14.594, 3.996, 23.533], [-13.098, 1.589, 23.533], [-17.586, 3.996, 23.533], [-16.09, 1.589, 23.533], [-20.577, 3.996, 23.533], [-19.081, 1.589, 23.533], [-23.569, 3.996, 23.533], [-22.073, 1.589, 23.533], [-26.561, 3.996, 23.533], [-25.065, 1.589, 23.533], [-29.552, 3.996, 23.533], [-28.057, 1.589, 23.533], [-32.544, 3.996, 23.533], [-31.048, 1.589, 23.533], [-11.602, 5.601, 25.886], [-10.106, 3.194, 25.886], [-14.594, 5.601, 25.886], [-13.098, 3.194, 25.886], [-17.585, 5.601, 25.886], [-16.09, 3.194, 25.886], [-20.577, 5.601, 25.886], [-19.081, 3.194, 25.886], [-23.569, 5.601, 25.886], [-22.073, 3.194, 25.886], [-26.561, 5.601, 25.886], [-25.065, 3.194, 25.886], [-29.552, 5.601, 25.886], [-28.057, 3.194, 25.886], [-32.544, 5.601, 25.886], [-31.048, 3.194, 25.886]]}, "run_times": ["search of a film's placings with PET-MAD (208 atoms): 174 s on 16 vCPUs (AMD EPYC).", "r²SCAN+rVV10 relaxation of a slab, 5 runs (64 to 208 atoms): 108 to 338 s each on 16 vCPUs (AMD EPYC, Intel Xeon).", "r²SCAN+rVV10 levels of a slab (208 atoms): 144 s on 16 vCPUs (Intel Xeon)."]}